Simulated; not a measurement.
{"material": "amorphous Y₂Zr₂O₇ on 4H-SiC", "family": "amorphous insulators on GaN and silicon carbide", "design": {"channel": "4H-SiC", "host": "Zr", "guest": "Y", "share": 0.5, "nitrogen": 0}, "what": "one cell of amorphous Y₂Zr₂O₇", "formula": "Y18Zr18O63", "method": "Quenched from the melt with the learned potential PET-MAD, which also gave the vibrations, and relaxed with its cell in r²SCAN (our DFT code). The gap with vibrations is from one snapshot, so its difference from the gap at rest is noisy. A gap is at Γ. It passes over one filled level for every 20 anions, and up to as many empty ones that are spread over fewer than ten atoms. The optical permittivity is from r²SCAN in VASP.", "check_against_measurements": {"summary": "Barriers for holes were compared with 18 photoemission values from three groups, mostly of simple oxides on GaN. A change of insulator within one group's values was 0.63 eV off, against 1.03 eV for predicting no change, but among the metal oxides alone it was hardly better than predicting no change. Barriers for electrons failed the same check (1.6 eV off, no better than no change), and oxynitrides, the interface's own dipole and the other properties are unchecked.", "properties": {"barrier for holes": {"bar": "missed, with an error in a change of 0.63 eV, where 0.5 was allowed and predicting no change gives 1.03", "least_change_taken_as_resolved": "0.65 eV"}}, "failed": {"barrier for electrons": "an error in a change of 1.63 eV, against a bar of 0.50 and 1.60 for predicting no change"}}, "known_limit": "Against 12 measured cases on GaN and SiC, ten of this method's conduction edges were within about 0.8 eV, as often high as low. MgO's was about 3 eV too low, and that of an oxide of Al and Ti 1.5 eV too high. So a change in the barrier for electrons between insulators was no better than predicting none.", "caveats": ["By our own rule, a cell is partly crystallised if its cations' strongest Bragg peak is over half a perfect crystal's. Glassy ones have 0.15 to 0.4 of it, and some lie between.", "The hybrid's gaps of these glasses can miss those of real films by about 2 eV either way. Silica's is 9.9 eV against a measured 8.9 (Afanas'ev and Stesmans, 2000), and MgO's barriers on GaN are 2.3 eV for holes and 0.1 for electrons, against a measured 1.2 and 2.8 (Supardan and colleagues, 2019)."], "quench_ps": 13.8, "partly_crystallised": false, "density_g_cm3": 4.789, "optical_permittivity_zz": 3.754, "gap_ev": {"r2scan": 4.492, "hse06": 5.55, "dielectric_dependent_pbe0": 6.456, "dielectric_dependent_pbe0_with_vibrations": 6.015}, "cations": {"Y": {"anions_around": 6.278, "median_bond_angstrom": 2.304}, "Zr": {"anions_around": 6.0, "median_bond_angstrom": 2.101}}, "largest_force_left_ev_angstrom": 0.038, "structure_from_learned_potential": {"lattice_angstrom": [[11.39, 0.0, 0.0], [0.0, 11.39, 0.0], [0.0, 0.0, 11.39]], "sites_fractional": [["Y", 0.5294, 0.7248, 0.26], ["Y", 0.7978, 0.9908, 0.4706], ["Y", 0.0876, 0.8247, 0.4494], ["Zr", 0.5968, 0.8107, 0.7077], ["Zr", 0.1295, 0.5008, 0.9917], ["O", 0.1367, 0.465, 0.4104], ["O", 0.3678, 0.6545, 0.1731], ["Y", 0.9657, 0.0531, 0.7248], ["O", 0.4822, 0.6513, 0.935], ["O", 0.651, 0.8015, 0.1192], ["O", 0.924, 0.1546, 0.1433], ["O", 0.5024, 0.6755, 0.6474], ["O", 0.0189, 0.0722, 0.9307], ["Y", 0.6248, 0.0654, 0.9087], ["O", 0.5667, 0.0567, 0.0837], ["O", 0.4371, 0.8952, 0.7018], ["O", 0.0541, 0.8817, 0.0509], ["O", 0.9703, 0.6437, 0.7231], ["Zr", 0.1758, 0.0036, 0.9772], ["O", 0.6786, 0.331, 0.2361], ["Zr", 0.8529, 0.3064, 0.6153], ["O", 0.9458, 0.2479, 0.7759], ["Y", 0.8428, 0.7622, 0.2], ["O", 0.4679, 0.6327, 0.4165], ["Zr", 0.1089, 0.5402, 0.5721], ["O", 0.4301, 0.1338, 0.5718], ["Zr", 0.4954, 0.2687, 0.6426], ["Zr", 0.9013, 0.9061, 0.9522], ["O", 0.7154, 0.5868, 0.5179], ["O", 0.1292, 0.548, 0.1628], ["O", 0.9866, 0.8678, 0.8009], ["O", 0.8341, 0.5762, 0.21], ["O", 0.5204, 0.4506, 0.7043], ["O", 0.1726, 0.0464, 0.1662], ["O", 0.2969, 0.7083, 0.7683], ["Zr", 0.652, 0.7053, 0.9717], ["Zr", 0.1187, 0.7467, 0.7835], ["O", 0.3263, 0.1025, 0.983], ["O", 0.8105, 0.4492, 0.7409], ["O", 0.955, 0.4709, 0.9593], ["Zr", 0.5155, 0.308, 0.3069], ["O", 0.9759, 0.6299, 0.4677], ["O", 0.1365, 0.3146, 0.9303], ["O", 0.0263, 0.3818, 0.6105], ["Y", 0.3777, 0.032, 0.1674], ["Y", 0.9433, 0.2561, 0.9799], ["Zr", 0.1222, 0.3085, 0.7464], ["O", 0.8572, 0.1328, 0.5894], ["Y", 0.3651, 0.2779, 0.9246], ["O", 0.1448, 0.7211, 0.6064], ["O", 0.7244, 0.7008, 0.7828], ["Y", 0.2951, 0.5448, 0.3421], ["O", 0.7161, 0.5334, 0.9503], ["O", 0.6766, 0.2799, 0.6525], ["O", 0.2263, 0.7221, 0.3547], ["O", 0.5834, 0.8687, 0.8862], ["O", 0.413, 0.4257, 0.2287], ["Zr", 0.7508, 0.4446, 0.1147], ["Zr", 0.8642, 0.5742, 0.846], ["Zr", 0.657, 0.9728, 0.2124], ["O", 0.4259, 0.1737, 0.2773], ["O", 0.8712, 0.3352, 0.4261], ["O", 0.8336, 0.9476, 0.1228], ["O", 0.0148, 0.8319, 0.2674], ["O", 0.1416, 0.137, 0.6962], ["Y", 0.9698, 0.488, 0.3212], ["Zr", 0.5589, 0.5394, 0.5424], ["Y", 0.8434, 0.7148, 0.5881], ["O", 0.8413, 0.737, 0.9851], ["O", 0.2987, 0.8728, 0.0563], ["O", 0.8, 0.0199, 0.8584], ["O", 0.2168, 0.9156, 0.8253], ["O", 0.3211, 0.3134, 0.7398], ["O", 0.5169, 0.3802, 0.9911], ["O", 0.3071, 0.4741, 0.9592], ["O", 0.7041, 0.1065, 0.3238], ["O", 0.7355, 0.852, 0.3317], ["O", 0.2955, 0.5497, 0.5614], ["Y", 0.3497, 0.5264, 0.7601], ["Y", 0.3842, 0.8227, 0.8898], ["Y", 0.6537, 0.3747, 0.841], ["Zr", 0.8393, 0.2254, 0.288], ["O", 0.5119, 0.3688, 0.4757], ["O", 0.9362, 0.8862, 0.5499], ["O", 0.7579, 0.3012, 0.986], ["O", 0.1313, 0.6717, 0.9491], ["O", 0.6045, 0.5778, 0.137], ["O", 0.9015, 0.3647, 0.1819], ["Y", 0.1809, 0.7472, 0.1551], ["Y", 0.3372, 0.7472, 0.5605], ["O", 0.9391, 0.0744, 0.3533], ["Y", 0.298, 0.0288, 0.6523], ["O", 0.5269, 0.2066, 0.82], ["Zr", 0.4455, 0.5229, 0.0707], ["Zr", 0.0038, 0.0095, 0.2022], ["O", 0.2434, 0.9158, 0.5195], ["O", 0.1565, 0.4964, 0.7583], ["O", 0.7007, 0.8668, 0.5886], ["O", 0.4968, 0.9121, 0.2653]]}, "structure_after_r2scan": {"lattice_angstrom": [[11.357, 0.011, -0.107], [0.011, 11.602, -0.103], [-0.107, -0.103, 11.187]], "sites_fractional": [["Y", 0.5328, 0.7246, 0.2681], ["Y", 0.7953, 0.9915, 0.47], ["Y", 0.0877, 0.8278, 0.4519], ["Zr", 0.6043, 0.8105, 0.7139], ["Zr", 0.1365, 0.5038, 0.9803], ["O", 0.1173, 0.474, 0.4068], ["O", 0.3743, 0.6626, 0.1713], ["Y", 0.9688, 0.0515, 0.7235], ["O", 0.4809, 0.6436, 0.9318], ["O", 0.6564, 0.7917, 0.129], ["O", 0.9236, 0.1534, 0.1409], ["O", 0.5032, 0.6889, 0.6401], ["O", 0.0134, 0.0716, 0.9281], ["Y", 0.6, 0.0472, 0.8825], ["O", 0.5622, 0.0401, 0.0692], ["O", 0.4695, 0.9376, 0.7484], ["O", 0.0525, 0.8843, 0.0448], ["O", 0.9734, 0.6406, 0.7233], ["Zr", 0.1729, 0.0047, 0.9752], ["O", 0.6755, 0.3303, 0.2375], ["Zr", 0.848, 0.3012, 0.6212], ["O", 0.9506, 0.2476, 0.7766], ["Y", 0.8491, 0.7597, 0.2045], ["O", 0.4614, 0.6242, 0.4152], ["Zr", 0.1032, 0.543, 0.5773], ["O", 0.4248, 0.1388, 0.5691], ["Zr", 0.4875, 0.2753, 0.6387], ["Zr", 0.8918, 0.903, 0.9473], ["O", 0.7173, 0.5898, 0.5081], ["O", 0.1567, 0.5527, 0.1518], ["O", 0.9831, 0.8661, 0.7971], ["O", 0.8326, 0.5762, 0.2118], ["O", 0.5223, 0.4589, 0.7043], ["O", 0.1724, 0.048, 0.166], ["O", 0.3039, 0.7152, 0.7616], ["Zr", 0.6532, 0.6946, 0.9798], ["Zr", 0.1218, 0.7535, 0.7835], ["O", 0.3224, 0.1045, 0.9792], ["O", 0.8091, 0.445, 0.7401], ["O", 0.961, 0.4739, 0.959], ["Zr", 0.5111, 0.3148, 0.3018], ["O", 0.9694, 0.6405, 0.4695], ["O", 0.1419, 0.3161, 0.9287], ["O", 0.024, 0.3825, 0.609], ["Y", 0.3794, 0.0316, 0.166], ["Y", 0.9506, 0.2599, 0.9823], ["Zr", 0.125, 0.3078, 0.7422], ["O", 0.852, 0.1301, 0.594], ["Y", 0.3676, 0.2784, 0.9269], ["O", 0.142, 0.721, 0.6055], ["O", 0.7303, 0.6955, 0.7724], ["Y", 0.2774, 0.5413, 0.3304], ["O", 0.7189, 0.5302, 0.9488], ["O", 0.671, 0.2787, 0.6541], ["O", 0.2274, 0.7214, 0.3586], ["O", 0.5952, 0.8446, 0.9012], ["O", 0.403, 0.4276, 0.2253], ["Zr", 0.7484, 0.4414, 0.1164], ["Zr", 0.8649, 0.5715, 0.8443], ["Zr", 0.6579, 0.9657, 0.2029], ["O", 0.428, 0.179, 0.2683], ["O", 0.8555, 0.3263, 0.4348], ["O", 0.835, 0.9427, 0.123], ["O", 0.0223, 0.8355, 0.2653], ["O", 0.1467, 0.1359, 0.6977], ["Y", 0.9339, 0.4843, 0.3507], ["Zr", 0.5614, 0.5422, 0.5426], ["Y", 0.844, 0.7235, 0.5913], ["O", 0.8416, 0.7341, 0.9845], ["O", 0.2985, 0.8766, 0.0566], ["O", 0.7846, 0.0079, 0.8511], ["O", 0.2177, 0.9141, 0.823], ["O", 0.3216, 0.319, 0.7359], ["O", 0.5228, 0.3804, 0.0002], ["O", 0.3138, 0.4709, 0.9527], ["O", 0.7052, 0.0997, 0.3149], ["O", 0.7418, 0.8524, 0.3347], ["O", 0.2865, 0.5466, 0.5622], ["Y", 0.3521, 0.532, 0.7629], ["Y", 0.3903, 0.8193, 0.8974], ["Y", 0.6531, 0.3702, 0.843], ["Zr", 0.8365, 0.2196, 0.2861], ["O", 0.5095, 0.3738, 0.4744], ["O", 0.9393, 0.8936, 0.553], ["O", 0.7676, 0.3094, 0.9874], ["O", 0.1426, 0.6761, 0.9464], ["O", 0.6043, 0.5761, 0.1397], ["O", 0.898, 0.3635, 0.1928], ["Y", 0.1839, 0.7494, 0.1496], ["Y", 0.3316, 0.7351, 0.5463], ["O", 0.9399, 0.075, 0.3539], ["Y", 0.3067, 0.0296, 0.6615], ["O", 0.5216, 0.2126, 0.8189], ["Zr", 0.4436, 0.5247, 0.0728], ["Zr", 0.0037, 0.0098, 0.2004], ["O", 0.2522, 0.909, 0.5312], ["O", 0.1569, 0.4968, 0.7647], ["O", 0.7021, 0.8701, 0.5925], ["O", 0.4996, 0.9108, 0.264]]}, "run_times": ["r²SCAN and HSE06 on the channel's crystal in our DFT code (8 atoms): 8 s on 16 vCPUs (Intel Xeon).", "melt, quench and vibrations of the glass with PET-MAD, 6 runs (99 atoms): 1,968 to 2,516 s each on 4 vCPUs (AMD EPYC).", "r²SCAN relaxation of the glass in our DFT code, 6 runs (99 atoms): 97 to 996 s each on 16 vCPUs (AMD EPYC, Intel Xeon).", "levels of the glass in our DFT code, once with HSE06 and twice with dielectric-dependent PBE0, 6 runs (99 atoms): 216 to 471 s each on 16 vCPUs (AMD EPYC, Intel Xeon).", "melt and quench of the insulator on the channel with PET-MAD, 10 runs (268 atoms): 637 to 2,072 s each on 16 vCPUs (AMD EPYC, Intel Xeon).", "r²SCAN relaxation of the stack in our DFT code, 10 runs (364 atoms): 155 to 815 s each on 16 vCPUs (AMD EPYC, Intel Xeon)."]}